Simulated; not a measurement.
{"formula": "SrLa2Te4", "space_group": "Cmcm", "property": "orbital make-up of the electronic states", "method": {"name": "r²SCAN+rVV10, with Löwdin's projections of the states", "program": "our DFT code", "known_error": "In our tests on 61 crystals, our DFT code and VASP agreed within 0.05 eV on a centre and 1 point on a share nine times in ten, but another choice of orbitals often changes a share by 10 to 60% of itself, and typically moves a centre by 0.1 eV, or by 0.3 for an early metal's d and 0.7 for a metal's p."}, "notes": ["Our DFT code projects the states on free atoms' orbitals, made orthogonal by Löwdin's method, and our own script averages over energy, so counts and shares are approximate.", "A shell's centre is the mean energy of the middle 80% of its filled states, over all its element's atoms, and its marks are the means around their 10% and 90% points. Its count includes its share of the bonds, so a formally empty shell has one too.", "Energies are from the valence-band top, and states are counted down to −12 eV, or −17 for La 5d, Te 5s and Te 5p. A shell may have gaps between its marks, so its centre is a mean and needn't be a level. Weight in a distant band can pull a mark far out, and the centre too.", "The shares of the highest filled and the lowest empty state are means over any states that are degenerate with them. Those within 0.3 eV can differ, since a flatter band nearby can outweigh that state.", "The rest of the states lies in shells that aren't named, such as most elements' outer s, or in no orbital, as between the atoms. Most metals' empty p shells aren't projected on, so their neighbours' counts and shares take in part of that weight.", "The empty d shell of Sr is projected on for the shares, and not for the counts.", "The d shells of Sr and La are wide enough to take in part of the neighbours' states, so their weight in the filled states can be too high.", "The f shell of La is empty in the free atom, so its count is mixed in from other states, and its weight in the filled states depends much on the projection.", "r²SCAN puts the empty f levels of La too low, so their share of the lowest empty states can be too high.", "These states are calculated without spin–orbit coupling, which would split Te 5p.", "The remaining notes are on the crystal's structure and ground state.", "Without spin–orbit coupling, a narrow gap in r²SCAN+rVV10 of a compound of Sb, Te, Hg or Tl can be too wide as well as too narrow.", "With spin–orbit coupling a gap in r²SCAN+rVV10 is usually too narrow, so it needn't be nearer the real one than the gap without."], "values": {"filled_shells": {"La 5d": {"electrons_per_atom": 1.8, "centre_eV": null, "lower_mark_eV": null, "upper_mark_eV": -0.9}, "La 4f": {"electrons_per_atom": 0.2, "centre_eV": -0.99, "lower_mark_eV": -3.2, "upper_mark_eV": -0.3}, "Te 5s": {"electrons_per_atom": 1.7, "centre_eV": -9.93, "lower_mark_eV": -10.3, "upper_mark_eV": -9.5}, "Te 5p": {"electrons_per_atom": 4.8, "centre_eV": -1.54, "lower_mark_eV": -2.7, "upper_mark_eV": -0.5}}, "shares_within_0.3_eV_of_the_valence_band_top_percent": {"Te 5p": 85, "La 4f": 6, "La 5d": 5, "Sr 4d": 2, "the rest": 1}, "shares_within_0.3_eV_of_the_conduction_band_bottom_percent": {"La 5d": 77, "Te 5p": 8, "Sr 4d": 6, "La 4f": 5, "the rest": 4}, "shares_of_the_highest_filled_state_percent": {"Te 5p": 85, "La 4f": 11, "Sr 4d": 1, "La 5d": 1, "the rest": 2}, "shares_of_the_lowest_empty_state_percent": {"La 5d": 78, "Sr 4d": 9, "Te 5p": 6, "La 4f": 2, "the rest": 4}}, "structure": {"cell": {"a": 4.563, "b": 15.027, "c": 15.546}, "sites": [["Sr", "4c", 0, 0.1147, 0.25], ["La", "8f", 0, 0.3655, 0.0701], ["Te", "4a", 0, 0, 0], ["Te", "4c", 0, 0.4587, 0.25], ["Te", "8f", 0, 0.2745, 0.6204]], "relaxed_in": "r²SCAN+rVV10", "starting_structure": "a calculated one from the Alexandria database"}, "ground_state": {"method": "r²SCAN+rVV10", "program": "our DFT code", "energy_above_hull_meV_per_atom": 75, "magnetic_order": "none"}, "notes_on_the_results": {"notes": ["Part of La 5d lies far down, among the s bands, which pull its lower mark down to −8.6 eV, and can pull its centre too, which comes out at −2.38 eV, so neither is given as a value.", "The remaining notes are on the crystal's structure and ground state.", "The crystal lies 75 meV per atom above another structure of this formula, one built by analogy in space group I-42d."]}, "run_times": {"this_property": ["Our DFT code, r²SCAN+rVV10 single point with density of states, 2 runs (14 atoms, 108 k-points, 676-point k-mesh for the density of states): 81 to 83 s each on 16 vCPUs (AMD EPYC).", "Of these, the runs added for the analysis of the shells (methods run: r²SCAN+rVV10) used 22 vCPU-minutes.", "Of these, the runs added for the analysis of the band edges (methods run: r²SCAN+rVV10) used 22 vCPU-minutes.", "A calculation may also rest on runs that weren't added for it."]}}